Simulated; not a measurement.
{"formula": "Ca2MgBiN", "space_group": "P4/mmm", "property": "lattice thermal conductivity", "of": {"temperature_K": 300}, "method": {"name": "the phonons' Boltzmann equation with three-phonon, four-phonon and isotope scattering but none by electrons, and wave-like tunnelling between branches, on forces from r²SCAN", "program": "The DFT code, phono3py 4.13 and FourPhonon 1.3, with our own scripts for the force constants", "known_error": "In our test of r²SCAN near 300 K on 44 crystals that are bonded in three dimensions, it lay typically 13% above single crystals' measured values and 50% above polycrystals', and one in ten was off by a factor of 2. None of those was a metal or a magnet, or held hydrogen."}, "notes": ["Ca and Mg are ordered here on sites with like surroundings, over which a real sample may mix them at random. The conductivity is the ordered model's. Scattering by disorder is left out, so the disordered alloy's may be several times lower, above all where it mixes unlike masses.", "The conductivity is a mean over directions, for the perfect lattice as it is at 0 K, whether or not that survives to this temperature.", "The force constants were fitted to the forces in 102 randomly displaced supercells, without the long-range forces of Born charges, which need a gap.", "In r²SCAN the crystal has no gap, or one of under 0.1 eV. Heat that electrons carry, which is most of a good metal's, is left out, and so is their scattering of phonons. In our test, InAs, InSb and black phosphorus, whose calculated gaps are under 0.1 eV, came within 13% of their measured conductivities. Cu, TiC and θ-TaN came within 15% of the lattice's part in published calculations that have that scattering, but W was 4 times as high. Al was about 2 to 3.5 times as high as published even without it. TiN, HfN, TaC and NbC, which were checked for their high values, were 4 to 9 times as high as published lattice parts.", "The strongest bonds set the cubic forces' share, which says little of a loosely held atom.", "The carriers' medians are weighted by the heat that each mode carries, and that of the free path needn't be the product of the other two. These medians follow whichever modes still carry the heat, so more scattering can raise them.", "Branches are counted from the lowest at each wavevector.", "The phonons' mesh has 2,535 wavevectors, and a listed mode's share of the heat is that of all its equivalent wavevectors together. The modes nearest Γ also stand for the longer waves that the mesh misses, so their shares, and those of the lowest frequencies, depend on the mesh.", "Tunnelling between branches is in the conductivity, and is left out of the shares of the heat and of the medians.", "The heat capacity and the diffusivity too are the vibrations' alone.", "The supercells' electrons are smeared by 0.2 eV, which weakens any anomaly that comes from the Fermi surface.", "Wavevectors q are in the reciprocal axes of the conventional cell.", "The vibrations are calculated without spin–orbit coupling, which can shift them with such heavy atoms."], "caution": "Some of these results are doubtful; see the notes after them.", "structure": {"cell": {"a": 4.936, "c": 4.358}, "sites": [["Ca", "2e", 0, 0.5, 0.5], ["Mg", "1a", 0, 0, 0], ["Bi", "1c", 0.5, 0.5, 0], ["N", "1b", 0, 0, 0.5]], "relaxed_in": "r²SCAN", "starting_structure": "a calculated one from the Alexandria database"}, "values": {"conductivity_W_per_m_K": 5.1, "conductivity_by_axis_W_per_m_K": {"a": 4.8, "b": 4.8, "c": 5.7}, "isotopically_pure_conductivity_W_per_m_K": 5.1, "conductivity_in_100_nm_grains_W_per_m_K": 3.6, "conductivity_by_axis_within_one_100_nm_grain_W_per_m_K": {"a": 3.3, "b": 3.3, "c": 4.3}, "frequency_below_which_heat_is_carried_in_100_nm_grains_cm-1": {"50%": 116, "90%": 291}, "percent_of_heat_by_the_lowest_three_branches_in_100_nm_grains": 46, "lattice_thermal_diffusivity_mm2_per_s": 2.9, "isochoric_heat_capacity_MJ_per_m3_K": 1.76, "heat_carriers": {"median_free_path_nm": 13, "median_speed_km_per_s": 2.5, "median_lifetime_ps": 7.6, "percent_of_heat_capacity_that_carries_half_the_heat": 2.8}, "frequency_below_which_heat_is_carried_cm-1": {"50%": 57, "90%": 254}, "percent_of_heat_by_frequency_cm-1": {"0 to 50": 43, "50 to 100": 18, "100 to 150": 10, "150 to 200": 11, "200 to 250": 8, "250 to 300": 4, "300 to 350": 2, "over 350": 5}, "percent_of_heat_by_branch": {"1": 20, "2": 20, "3": 20, "4": 4, "5": 6, "6": 5, "7 to 15": 24}, "modes_that_carry_the_most_heat": [{"branch": 1, "at": "q = (1/13, 0, 0)", "equivalent_wavevectors": 4, "frequency_cm-1": 15, "speed_km_per_s": 2.8, "lifetime_ps": 160, "percent_of_heat": 3.0}, {"branch": 3, "at": "q = (1/13, 0, 1/15)", "equivalent_wavevectors": 8, "frequency_cm-1": 37, "speed_km_per_s": 4.5, "lifetime_ps": 34, "percent_of_heat": 2.7}, {"branch": 2, "at": "q = (1/13, 0, 0)", "equivalent_wavevectors": 4, "frequency_cm-1": 18, "speed_km_per_s": 3.5, "lifetime_ps": 97, "percent_of_heat": 2.7}, {"branch": 3, "at": "q = (1/13, 1/13, 0)", "equivalent_wavevectors": 4, "frequency_cm-1": 33, "speed_km_per_s": 4.0, "lifetime_ps": 76, "percent_of_heat": 2.5}, {"branch": 2, "at": "q = (1/13, 0, 1/15)", "equivalent_wavevectors": 8, "frequency_cm-1": 23, "speed_km_per_s": 3.0, "lifetime_ps": 63, "percent_of_heat": 2.3}, {"branch": 3, "at": "q = (1/13, 0, 0)", "equivalent_wavevectors": 4, "frequency_cm-1": 25, "speed_km_per_s": 4.5, "lifetime_ps": 43, "percent_of_heat": 2.0}, {"branch": 3, "at": "q = (1/13, 1/13, 1/15)", "equivalent_wavevectors": 8, "frequency_cm-1": 43, "speed_km_per_s": 4.1, "lifetime_ps": 31, "percent_of_heat": 1.9}, {"branch": 3, "at": "q = (0, 0, 1/15)", "equivalent_wavevectors": 2, "frequency_cm-1": 25, "speed_km_per_s": 4.8, "lifetime_ps": 70, "percent_of_heat": 1.8}], "heat_capacity_weighted_anharmonic_linewidth_percent_of_frequency": 2.2, "cubic_forces_at_classical_thermal_displacements_percent_of_harmonic": 15, "four_phonon_percent_of_heat_carrying_phonons_scattering": 13, "tunnelling_percent_of_conductivity": 4}, "ground_state": {"method": "r²SCAN", "program": "dft", "energy_above_hull_meV_per_atom": 43, "magnetic_order": "none"}, "notes_on_the_results": {"notes": ["The conductivity would be 18% higher without four-phonon scattering, and 2% lower in the relaxation-time approximation.", "Our own correction for the longest sound waves, which phono3py's mesh samples poorly, gives 9% of the conductivity.", "The grains' walls are taken to scatter every phonon. The conductivity in grains includes 0.20 W/(m K) of tunnelling, which was calculated again with the walls' scattering added to the modes' widths. The values by axis within one grain include tunnelling.", "Tunnelling isn't calculated again for the mean values without four-phonon scattering and with one isotope of each element, but is held at 0.20 W/(m K).", "By the fitted force constants, the lowest optical mode at Γ is 82 cm⁻¹, moving the atoms mostly perpendicular to c, with 44% of its kinetic energy on Mg, 28% on Bi and 24% on Ca; and the lowest mode of the waves that double the cell, at A, is 21 cm⁻¹, moving the atoms mostly perpendicular to c, with 60% of its kinetic energy on Bi, 23% on Mg and 17% on Ca. Under 40 cm⁻¹ the fit can be off by tens of cm⁻¹, and can hide a weak instability. A mode can be low because its atoms are heavy, so these shares needn't show which atom is held most loosely.", "A separate calculation of its harmonic spectrum, by frozen waves, found no imaginary mode at its own wavevectors.", "The remaining notes are on the crystal's structure and ground state.", "The ground state's bands, in r²SCAN, touch or overlap only slightly, and that functional can close a real gap."]}, "run_times": {"this_property": ["Drawing of randomly displaced supercells: 1 s on 4 vCPUs (AMD EPYC).", "r²SCAN single point, 104 runs: from 7 s (25 atoms, 30 k-points) to 42 s (30 atoms, 100 k-points) on 16 vCPUs (AMD EPYC), summing to 27 min.", "r²SCAN single point, 2 runs (20 atoms, 3×3×3 k-mesh): 19 to 22 s each on 4 vCPUs (AMD EPYC).", "phono3py and FourPhonon, phonon Boltzmann transport with three-phonon scattering and randomly sampled four-phonon processes, after a fit of force constants to given forces (5 atoms, 2,535 three-phonon q-points): 4.8 min on 16 vCPUs (AMD EPYC).", "Together these used 8.4 vCPU-hours."]}}